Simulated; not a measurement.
{"defect": "interstitial H", "place": "3.4 Å into the amorphous Si₃N₄ from interface 2, GaN(1-100) under Si₃N₄", "stack": "Si₃N₄ on GaN(1-100)", "series": ["interstitial H in a stack of Si₃N₄ on GaN(1-100), by its depth at interface 2, GaN(1-100) under Si₃N₄"], "model": "The clean cell has 298 atoms and is 12.7 × 10.4 Å in the plane. It repeats 13 Å of GaN and 11 Å of amorphous Si₃N₄, with no vacuum. In the plane the GaN has r²SCAN's lattice constant (a = 3.184 Å). The film is one small, fully bonded network of about 2.8 g/cm³, which stands in for the glass. 10% of its atoms are H, which its band edges and permittivity leave out. Each face has seven Ga–N and seven N–Si bonds to the film. In r²SCAN the highest filled level, which lies mostly on N in the film, is 0.8 eV over the channel's valence edge. One H bridges Ga and Si. The cell is one of 48 networks that were annealed by switching bonds under a model of springs, with 18 H atoms on chosen sorts of site. The learned potential PET-MAD relaxed the lowest, and r²SCAN chose among eight for a low energy, a clean gap, a small field in the channel and a usual density. The cell was aged until 47 anneals and pushes with PET-MAD proposed nothing that r²SCAN put 0.01 eV lower. r²SCAN then relaxed its atoms and its period. A real interface has many local structures, and this is only one.", "method": "Plane-wave PAW DFT in our DFT code, with waves that fade out about a cutoff of 510 eV and end at 561, the one k-point (¼, ¼, ¼) and 0.01 eV of Gaussian smearing. The meta-GGA r²SCAN and the screened hybrid HSE06 each relaxed all the atoms, at a fixed lattice. The learned potential PET-MAD, which knows no charge, relaxed 70 starts near this site and proposed 28 forms. Rough neutral single points, and then the relaxed states' orbitals, suggested which charges could be stable with the Fermi level between about 0.7 and 4.8 eV on HSE06's scale below. No charge past ±4 was tried, nor past ±2 in a cell that differs from the clean one only by an O atom or an added H. r²SCAN relaxed the likeliest forms, and some that were built by rule, with the charge +2, +1, 0 or −1. In each charge that it held, it also relaxed any new form among the lowest two that another learned potential found from those forms and 32 or more distortions. That search had two rounds, whose starts and forms are counted together, repeats included. The second had more and other distortions, and handed up to twice as many forms to r²SCAN. HSE06 relaxed the lowest of them and further starts, with the charge +1, 0 or −1. Each charge's lowest state was then solved again, in every functional, with a free spin and a search for lower electronic states. A charge counts only if it stays at the defect. Its periodic images are removed by this study's own solution of Komsa and Pasquarello's model, with a Gaussian charge and a fitted dipole between layers of calculated permittivity, lined up at the far atoms. As a check, HSE06 relaxed each state again in a cell of twice the area, without that search. A layer's band edges are calculated apart, in the same functional on a k-mesh, and lined up by the potential at its inner atoms. They are the bulk material's, and lack a thin layer's confinement, though a monolayer's are those of the lone sheet. A crystal's have r²SCAN's shift from spin–orbit coupling, which nothing else has, and a glass's lie in the tails of its bands. No energy has vibrations or temperature.", "known_errors": "Against 10 measured levels of dangling bonds at Si and SiC under SiO₂, HSE06 was 0.58 eV off on average (28% of the gap). That failed our check, as it did no better between like cases than predicting no change. On Si its +1/0 levels were on average 0.31 eV too low (28%), and its 0/−1 levels 0.13 eV too high (12%). On SiC those of a C adatom over a second-layer C, which may not be the measured centre, were 2.01 eV too high (62%). On the hollow site, which was tried afterwards, its +1/0 level was 0.43 eV too low (13%), and its 0/−1 level 0.92 eV too high (28%). Against 46 measured levels of main-group defects in bulk crystals, placed in the middle of such stacks' channels, HSE06 gave a value for 43, and was 0.13 eV off on average (7% of the gap). That missed our marks, but beat predicting no change between like cases. Against 24 measured levels of transition metals placed likewise, HSE06 was 0.18 eV off on average (13% of the gap). That passed our check. Against 9 measured levels in insulators, which are less surely assigned, HSE06 gave a value for 7, and was 0.54 eV off on average (8% of the insulator's calculated gap), mostly too low. That missed our marks, but beat predicting no change between like cases. Against 36 measured valence offsets at insulators, HSE06 was 0.73 eV off on average (36% of their size), mostly too low. That missed our marks, but beat predicting no change between like cases. HSE06's isotropic hyperfine couplings were a median of 22% from 9 measured ones. That missed our marks, but beat predicting no change between like cases. At the nitride's K centre (a dangling bond on Si with three N behind it), HSE06 had the neutral's spin on that Si, as measured, at 6 of 6 sites, and the measured negative U at 2 of 6 sites (with no value at 1). The mean of its two levels was 1.22 eV too low (27% of the gap). This is no independent check. A 4×4 k-mesh moved r²SCAN's formation energies of seven defects by up to 0.03 eV (about 1%) in a stack on Si that is 12 Å wide, and a Si vacancy's by 0.18 eV (about 5%) in one of 11 Å. The search for forms had one round unless the method says two, and it can miss a lower one, above all in a glass. After one round, a harder search put some charge over 0.1 eV lower in r²SCAN in 18 of 70 random defects, by 0.55 eV on average (19% of those formation energies) and up to 1.3. After two, a third round did so in 8 of 50 others, by 0.47 eV on average (23% of those formation energies) and up to 1.0. A state with fewer than two unpaired electrons had our DFT code's light search for lower electronic states, and its standard one lowered none of 180 such states. In 139 defects, VASP's r²SCAN levels on the same structures differed by 0.02 eV on average (0.8% of the first layer's HSE06 gap).", "notes": ["In charge 0 and −1 the atoms ended in different forms in HSE06 and r²SCAN, so part of their difference is one of structure.", "In HSE06's charge 0 the H is no atom or hydride, but still a proton on an anion, and each electron beyond charge +1 lies on the stack's own atoms beside it.", "In a cell of twice the area, charge +1 relaxed to other bonds, which is part of its change there.", "The defect may have further levels in its own layer's wider gap, since a charge whose orbital lies in the bands of GaN can't be kept on it here.", "In HSE06 the valence band of amorphous Si₃N₄ reaches into the gap of GaN, to 0.95 eV, so a level or a Fermi level under that lies in that band.", "At a level outside the gap of GaN, one of the two charges would in time give its carrier to those bands. It stays at the defect here, since this thin cell's gap is wider or its own atoms hold it."], "conventions": "Edges, levels and orbitals count from each functional's own valence edge of GaN, where that layer comes nearest to the defect. A formation energy has the Fermi level there, and exchanges atoms with H₂ molecules. Atoms keep their numbers in the clean stack. The near atoms' places count from the defect's centre, with z across the layers. Each is at its periodic image nearest that, so a bond may cross the cell's edge. An IAO charge is an atom's charge in our DFT code's intrinsic atomic orbitals. A distortion includes any shift of whole layers against each other, which so small a cell can exaggerate.", "band_edges_eV": {"HSE06": {"GaN": {"valence": 0.0, "conduction": 3.21}, "amorphous Si₃N₄": {"valence": 0.95, "conduction": 5.4}}, "HISS": {"GaN": {"valence": 0.0, "conduction": 4.06}, "amorphous Si₃N₄": {"valence": 0.9, "conduction": 6.17}}, "TASK": {"GaN": {"valence": 0.0, "conduction": 3.11}, "amorphous Si₃N₄": {"valence": 1.03, "conduction": 5.54}}, "r²SCAN": {"GaN": {"valence": 0.0, "conduction": 2.36}, "amorphous Si₃N₄": {"valence": 1.01, "conduction": 4.56}}, "G₀W₀ from HSE06, in the bulk crystal, on HSE06's scale, with no like correction to the defect's levels": {"known_error": "G₀W₀'s edges aren't shown to be better than the hybrids'. It has no vertex terms or vibrations, its gap of Si is 1.41 eV, or 26% over the 1.12 measured at room temperature, and a start from r²SCAN made seven crystals' gaps 6 to 15% narrower.", "GaN": {"valence": -0.8, "conduction": 3.11}}}, "lowest held charges as the Fermi level rises through the gap of GaN": {"HSE06": ["+1"], "HISS": ["+1", "−1"], "TASK": ["+1"], "r²SCAN": ["+1"]}, "charge_transition_levels": [{"charges": "+1/0", "eV": {"HSE06": 4.6, "HISS": 4.94, "TASK": 4.34, "r²SCAN": 4.96}, "against GaN": {"over the conduction edge": ["HSE06", "HISS", "TASK", "r²SCAN"]}, "in_HSE06": {"both_charges_can_be_the_lowest": false, "mass_weighted_distortion_angstrom_root_u": 9.0, "note": "The two charges differ in their bonds, so the distortion and any relaxation energy include that rebonding, which may have a barrier.", "from the edges of GaN, eV": {"over_valence": 4.6, "under_conduction": -1.39}, "from the edges of amorphous Si₃N₄, eV": {"over_valence": 3.64, "under_conduction": 0.8}, "at the fixed atoms of charge 0": {"vertical_level_eV": 1.65, "relaxation_energy_eV": 2.95}, "eV in a cell of twice the area": 4.63}}, {"charges": "+1/−1", "eV": {"HSE06": 3.68, "HISS": 4.04, "TASK": 3.28, "r²SCAN": 3.08}, "against GaN": {"over the conduction edge": ["HSE06", "TASK", "r²SCAN"], "in the gap": ["HISS"]}, "in_HSE06": {"both_charges_can_be_the_lowest": true, "mass_weighted_distortion_angstrom_root_u": 9.2, "note": "The two charges differ in their bonds, so the distortion and any relaxation energy include that rebonding, which may have a barrier.", "from the edges of GaN, eV": {"over_valence": 3.68, "under_conduction": -0.47}, "from the edges of amorphous Si₃N₄, eV": {"over_valence": 2.72, "under_conduction": 1.72}, "eV in a cell of twice the area": 3.7}}, {"charges": "0/−1", "eV": {"HSE06": 2.76, "HISS": 3.14, "TASK": 2.22, "r²SCAN": 1.19}, "against GaN": {"in the gap": ["HSE06", "HISS", "TASK", "r²SCAN"]}, "in_HSE06": {"both_charges_can_be_the_lowest": false, "mass_weighted_distortion_angstrom_root_u": 2.3, "note": "The two charges differ in their bonds, so the distortion and any relaxation energy include that rebonding, which may have a barrier.", "from the edges of GaN, eV": {"over_valence": 2.76, "under_conduction": 0.45}, "from the edges of amorphous Si₃N₄, eV": {"over_valence": 1.8, "under_conduction": 2.64}, "at the fixed atoms of charge −1": {"vertical_level_eV": 1.11, "relaxation_energy_eV": 1.65}, "eV in a cell of twice the area": 2.77}}], "U = E(q+1) + E(q−1) − 2E(q), in eV, by q": {"0": {"HSE06": -1.84, "HISS": -1.8, "TASK": -2.12, "r²SCAN": -3.77}}, "charge_states": [{"charge": "+1", "formation_energy_eV": {"HSE06": -3.3, "HISS": -3.71, "r²SCAN": -2.65}, "in_HSE06": {"net_spin_moment_mu_B": 0, "atoms": [{"atom": "H299", "bonds_angstrom": {"N189": 1.033}, "iao_charge": 0.33}], "new_bonds_angstrom": {"N189–H299": 1.03}, "largest_move_of_a_host_atom_angstrom": {"within 5 Å": 1.27, "beyond": 0.09}, "included_correction_for_periodic_images_eV": 0.12, "near_atoms_angstrom": {"N171": [-0.5, 0.03, -0.07], "H172": [-0.31, -0.92, 0.21], "Si197": [-0.43, 1.06, 1.37], "Si204": [-0.52, 0.32, -1.8], "N268": [1.08, 0.88, -2.11], "N187": [2.59, -0.32, -0.06], "N283": [-0.47, -0.17, 2.57], "N298": [1.14, 1.83, 1.58], "Si201": [2.16, -0.36, -1.68], "N177": [-1.34, 1.81, -1.67], "Si211": [2.41, 0.62, 1.32], "H178": [-2.02, 1.74, -0.92], "Si230": [-0.38, -1.87, 2.46], "N250": [-2.61, -1.35, -1.37], "N257": [1.07, -2.6, 1.78], "N258": [-1.79, -2.35, 1.62], "H299": [-4.39, 4.67, 0.52], "N189": [-5.2, 4.94, -0.07]}}, "change of HSE06's formation energy in a cell of twice the area, eV": -0.01, "higher_forms_without_the_electronic_search": {"r²SCAN": [{"eV_higher": 0.42, "net_spin_moment_mu_B": 0, "new_bonds_angstrom": {"Si217–N254": 1.82, "N270–H299": 1.02}, "broken_bonds_angstrom": {"Si217–N270": 2.65}}, {"eV_higher": 0.47, "net_spin_moment_mu_B": 0, "new_bonds_angstrom": {"Si217–N254": 1.83, "N270–H299": 1.01}, "broken_bonds_angstrom": {"Si217–N270": 2.66}}, {"eV_higher": 0.72, "net_spin_moment_mu_B": 0, "new_bonds_angstrom": {"N243–H299": 1.07}}, {"eV_higher": 0.97, "net_spin_moment_mu_B": 0, "new_bonds_angstrom": {"N242–H299": 1.02}}]}}, {"charge": "0", "formation_energy_eV": {"HSE06": 1.3, "HISS": 1.23, "r²SCAN": 2.31}, "in_HSE06": {"net_spin_moment_mu_B": 1, "atoms": [{"atom": "H299", "bonds_angstrom": {"N171": 1.041}, "iao_charge": 0.23}, {"atom": "Si197", "bonds_angstrom": {"N283": 1.727, "N298": 1.735, "N281": 1.747}, "bond_angles_degrees": [106.2, 112.0, 118.6], "iao_charge": 1.1, "iao_charge_in_the_clean_stack": 1.46}, {"atom": "N171", "bonds_angstrom": {"H172": 1.008, "H299": 1.041, "Si204": 1.752, "Si201": 1.931}, "bond_angles_degrees": [87.7, 103.1, 108.6, 112.3, 119.3, 123.8], "iao_charge": -0.82, "iao_charge_in_the_clean_stack": -0.99}], "new_bonds_angstrom": {"N171–Si201": 1.93, "N171–H299": 1.04}, "broken_bonds_angstrom": {"N171–Si197": 3.11}, "largest_move_of_a_host_atom_angstrom": {"within 5 Å": 1.22, "beyond": 0.26}, "hirshfeld_spins": {"Si197": 0.46, "N171": 0.08, "H299": 0.08}, "hyperfine_couplings_MHz": [{"atom": "Si197", "isotope": "Si-29", "isotropic": -700.2, "principal_values": [-817.2, -642.2, -641.3]}, {"atom": "H299", "isotope": "H-1", "isotropic": -31.4, "principal_values": [-62.9, -61.7, 30.3]}, {"atom": "N298", "isotope": "N-14", "isotropic": 34.4, "principal_values": [31.7, 32.2, 39.2]}, {"atom": "N171", "isotope": "N-14", "isotropic": 28.4, "principal_values": [23.3, 23.4, 38.5]}], "localised_orbitals": [{"eV": 2.05, "spin": "up", "filling": 1.0, "share_on_the_near_atoms": 0.77, "largest_shares": {"Si197": 0.31, "H299": 0.18, "N281": 0.08, "N283": 0.08}}], "included_correction_for_periodic_images_eV": 0.0, "near_atoms_angstrom": {"H299": [0.0, 0.0, 0.0], "N171": [0.18, -0.66, -0.78], "H172": [-0.13, -1.58, -0.5], "Si197": [-0.4, 1.28, 1.58], "Si204": [-0.44, 0.19, -2.18], "Si201": [1.95, -0.45, -1.53], "N283": [-0.46, -0.12, 2.59], "N177": [-1.26, 1.63, -1.65], "N187": [2.69, -0.14, -0.04], "N268": [1.12, 0.86, -2.33], "H178": [-2.09, 1.48, -1.08], "N298": [1.2, 1.92, 1.74], "Si211": [2.44, 0.68, 1.4], "Si230": [-0.35, -1.82, 2.42], "N250": [-2.55, -1.35, -1.4], "N258": [-1.76, -2.29, 1.56], "N257": [1.09, -2.57, 1.76], "N281": [-1.63, 2.51, 1.78]}}, "change of HSE06's formation energy in a cell of twice the area, eV": 0.02, "higher_forms_without_the_electronic_search": {"HSE06": [{"eV_higher": 1.14, "net_spin_moment_mu_B": 1}]}}, {"charge": "−1", "formation_energy_eV": {"HSE06": 4.06, "HISS": 4.37, "r²SCAN": 3.5}, "in_HSE06": {"net_spin_moment_mu_B": 0, "atoms": [{"atom": "H299", "bonds_angstrom": {"Si197": 1.425}, "iao_charge": -0.15}, {"atom": "N171", "bonds_angstrom": {"H172": 0.997, "Si204": 1.684, "Si201": 1.774}, "bond_angles_degrees": [90.2, 123.2, 126.4], "iao_charge": -1.04, "iao_charge_in_the_clean_stack": -0.99}, {"atom": "Si197", "bonds_angstrom": {"H299": 1.425, "N283": 1.728, "N298": 1.755, "N281": 1.767}, "bond_angles_degrees": [101.6, 104.1, 106.5, 109.2, 117.1, 119.1], "iao_charge": 1.26, "iao_charge_in_the_clean_stack": 1.46}], "new_bonds_angstrom": {"N171–Si201": 1.77, "Si197–H299": 1.43}, "broken_bonds_angstrom": {"N171–Si197": 3.09}, "largest_move_of_a_host_atom_angstrom": {"within 5 Å": 1.24, "beyond": 0.29}, "included_correction_for_periodic_images_eV": 0.1, "near_atoms_angstrom": {"N171": [0.27, -0.63, -0.76], "H299": [-0.93, 0.78, 0.31], "H172": [-0.08, -1.46, -0.34], "Si197": [-0.48, 1.24, 1.58], "Si204": [-0.38, 0.17, -2.1], "Si201": [1.89, -0.51, -1.48], "N283": [-0.47, -0.13, 2.63], "N177": [-1.26, 1.64, -1.74], "H178": [-2.02, 1.49, -1.09], "N298": [1.16, 1.86, 1.66], "N268": [1.18, 0.84, -2.36], "N187": [2.78, -0.21, -0.05], "Si211": [2.42, 0.63, 1.35], "Si230": [-0.34, -1.81, 2.43], "N250": [-2.53, -1.36, -1.39], "N258": [-1.75, -2.3, 1.58], "N257": [1.1, -2.59, 1.77], "N281": [-1.61, 2.56, 1.89]}}, "change of HSE06's formation energy in a cell of twice the area, eV": 0.04, "higher_forms_without_the_electronic_search": {"HSE06": [{"eV_higher": 0.07, "net_spin_moment_mu_B": 0, "new_bonds_angstrom": {"Ga3–H299": 1.61, "Si217–H299": 1.65}}], "r²SCAN": [{"eV_higher": 0.23, "net_spin_moment_mu_B": 0, "new_bonds_angstrom": {"Si194–H299": 1.52}}, {"eV_higher": 0.4, "net_spin_moment_mu_B": 0, "new_bonds_angstrom": {"Si231–N270": 2.15, "Si231–H299": 1.49}, "broken_bonds_angstrom": {"Si231–N261": 3.32}}, {"eV_higher": 0.7, "net_spin_moment_mu_B": 0, "new_bonds_angstrom": {"Si215–H299": 1.55}}, {"eV_higher": 0.81, "net_spin_moment_mu_B": 0, "new_bonds_angstrom": {"Ga21–H299": 1.87, "Si234–H299": 1.55}}, {"eV_higher": 0.93, "net_spin_moment_mu_B": 0, "new_bonds_angstrom": {"Si220–H299": 1.54}}]}}], "agreement_of_the_functionals": {"formation_energies_of_one_sign": "3 of 3"}, "run_times": ["r²SCAN relaxation in our DFT code (298 atoms): 88 s on 16 vCPUs (AMD EPYC).", "search of the defect's forms with the learned potential PET-MAD, 2 runs (299 atoms): 460 to 697 s each on 16 vCPUs (AMD EPYC).", "r²SCAN single point with a search for lower states in our DFT code (298 atoms): 146 s on 16 vCPUs (AMD EPYC).", "r²SCAN rough single points on the proposed forms in our DFT code, 6 runs (299 atoms): 143 to 228 s each on 16 vCPUs (AMD EPYC 9755).", "r²SCAN relaxation in our DFT code, 33 runs (299 atoms): 11 to 31 s each on one H100.", "relaxations with a learned potential, and not DFT, 6 runs (299 atoms): 11 to 18 s each on one shared H100.", "r²SCAN single point with a search for lower states in our DFT code, 4 runs (299 atoms): 13 to 15 s each on one H100.", "HSE06 relaxation in our DFT code (298 atoms): 22 s on one H200.", "HSE06 single point with a search for lower states in our DFT code (298 atoms): 43 s on one H200.", "HSE06 relaxation in our DFT code, 8 runs (299 to 597 atoms): 18 to 99 s each on one H100.", "HSE06 single point with a search for lower states in our DFT code, 5 runs (299 atoms): 41 to 59 s each on one H100.", "HISS single point with a search for lower states in our DFT code, 3 runs (299 atoms): 56 to 57 s each on one H100.", "HISS single point with a search for lower states in our DFT code (298 atoms): 59 s on one H200.", "TASK single point with a search for lower states in our DFT code, 3 runs (299 atoms): 13 to 16 s each on one H100.", "TASK single point with a search for lower states in our DFT code (298 atoms): 153 s on 16 vCPUs (AMD EPYC).", "HSE06 relaxation in our DFT code (596 atoms): 509 s on 60 vCPUs (AMD EPYC)."]}